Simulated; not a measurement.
{"formula": "ZnGa2O4", "space_group": "Fd-3m", "property": "point defect", "of": {"defect": "interstitial Ga"}, "method": {"name": "HSE06 supercell at one k-point, with the atoms held where r²SCAN left them after a search in PBEsol, and corrected for its size", "program": "VASP 6.6.1, with our DFT code for the band gap and the permittivities, and pydefect 0.10.1 for the correction", "known_error": "This sort of defect wasn't checked systematically, but donors' levels deeper than 0.1 eV were 0.3 eV from measured ones on average, and anion vacancies' 0.5 eV."}, "notes": ["Charges from +3 to +1 were calculated, in a supercell of 84 atoms whose images lie 10.2 Å apart. There, at one mean-value k-point, away from Γ, VASP relaxed six defect structures with PBEsol, and then, with r²SCAN, the best at each charge that the defect held. A relaxation stops, often at its first step in the second functional, once it is predicted to gain under 4 meV more in the first or 8 meV in the second, and that gain is counted. One that runs out of steps may have up to 50 meV left. The size correction (after Kumagai and Oba) uses a static permittivity of 10.5.", "Each charge's spin was chosen in PBEsol, at a k-point that splits degenerate levels, so a higher one may be the true one. Only its likeliest places were calculated, so a lower one may have been missed. Only the nearest neighbours are listed, so longer bonds may be left out.", "The remaining notes are on the crystal's structure and ground state.", "The gap in r²SCAN is typically 20 to 30% too narrow, by our tests."], "caution": "Some of these results are doubtful; see the notes after them.", "structure": {"origin_choice": 2, "cell": {"a": 8.328}, "sites": [["Zn", "8a", 0.125, 0.125, 0.125], ["Ga", "16d", 0.5, 0.5, 0.5], ["O", "32e", 0.2616, 0.2616, 0.2616]], "relaxed_in": "r²SCAN", "starting_structure": "a calculated one from the Materials Project"}, "values": {"host_band_gap_eV": 4.4, "stable_charges": null, "transition_levels": [{"charges": "+3/+2", "above_valence_band_eV": 3.56, "below_conduction_band_eV": 0.84}, {"charges": "+2/+1", "above_valence_band_eV": 3.83, "below_conduction_band_eV": 0.57}, {"charges": "+1/0", "above_valence_band_eV": null, "below_conduction_band_eV": null}]}, "ground_state": {"method": "r²SCAN", "program": "our DFT code", "energy_above_hull_meV_per_atom": 0, "magnetic_order": "none"}, "notes_on_the_results": {"notes": ["VASP then ran HSE06 on three of the defect's structures and on the perfect cell, with the atoms held. Those are the states that were stable in r²SCAN or might become so, and the hybrid hasn't tested any other charge. The valence-band top is the perfect cell's highest level, moved by r²SCAN's step from its k-point to the true top, and the gap of 4.4 eV is HSE06's by our DFT code.", "The study in r²SCAN has these doubts. No charge more negative than +1 was calculated. The defect may rearrange again to take more carriers, so which of those are stable isn't known. The hybrid ran only on its structures, so a level beside a charge of 0 isn't settled here either.", "As the Fermi level rises through the gap, the defect's charge seems to go from +3 to +2, then +1, then 0. (+3/+2) lies 3.56 eV above the valence-band top and 0.84 eV below the conduction-band bottom. (+2/+1) lies 3.83 eV above the valence-band top and 0.57 eV below the conduction-band bottom. (+1/0) is shallow: no supercell had that charge, and a hydrogen-like model with a calculated band mass of 0.27 free-electron masses binds it by roughly 0.033 eV. No negative state was found to be stable in the gap.", "Counting from the valence-band top, the study from r²SCAN's energies, in the same gap, has (+3/+1) at 3.57 eV; (+1/0) shallow, about 0.033 eV from the conduction-band bottom by a hydrogen-like model. Not all of that study's levels are settled.", "At a charge of +3, it has 6 O at 1.96 to 2.06 Å and 2 Zn at 2.29 Å. At a charge of +2, with one unpaired electron, it has 5 O at 1.86 to 2.18 Å, and one Zn atom has moved 1.4 Å away from it. At a charge of +1, it has 4 O at 1.93 to 2.33 Å and 2 Zn at 2.33 Å, and 2 Zn atoms have moved 0.6 to 0.7 Å away from it.", "At a charge of +2 a carrier has a wide orbital, which in so small a cell gains up to 0.15 eV too much by exchange with itself, so it may be bound that much less.", "No run was made at a charge of 0, so a deeper state there isn't ruled out. No run was made at a negative charge, since the search stops where PBEsol shows no level of the defect's own for more electrons, so such a state isn't ruled out. Not every starting structure settled in the search for a distortion that traps an electron at a charge of +3, so a lower state at a charge of +2 may have been missed.", "HSE06 often makes so wide a gap too narrow, by a few tenths of an eV or, in the widest, by over 2 eV, so levels may lie further from one edge or both than is given, and one just inside the true gap may be missed.", "The remaining notes are on the crystal's structure and ground state.", "Learned potentials relaxed some other structures of this formula and put them higher, and DFT didn't calculate them, so one may still be lower."]}, "run_times": {"this_property": ["Our DFT code, r²SCAN single point (14 atoms, 4×4×4 k-mesh): 5 s on 4 vCPUs (Intel Xeon Platinum 8259CL).", "Our DFT code, HSE06 single point with band energies (14 atoms, 4×4×4 k-mesh, bands at 1 k-point): 22 s on 16 vCPUs (AMD EPYC).", "Our DFT code, r²SCAN single point with band energies (14 atoms, 5×5×5 k-mesh, bands at 4 k-points): 6 s on 4 vCPUs (AMD EPYC).", "Our DFT code, r²SCAN DFPT Γ-point phonons, permittivity and Born charges with their ground state (14 atoms, 4×4×4 k-mesh, 4×4×4 k-mesh for the density and further k-points of its own for the field's response): 13 s on 16 vCPUs (AMD EPYC).", "pydefect, finite-size charge corrections, 16 runs: 2 to 3 s each on 4 vCPUs, summing to 36 s.", "Its runs, timed or not, include those on the perfect crystal, and the semilocal search for the defect's structures."]}}